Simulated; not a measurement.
{"material": "amorphous Si₃₀Ge₂₈Se₃₇Te₅", "family": "infrared chalcogenide glasses", "design": {"base": "Se", "second": "Te", "second_percent": 5, "third": "Si", "third_percent": 30, "fourth": "Ge", "fourth_percent": 28}, "nominal_atomic_percent": {"Ge": 28.0, "Se": 37.0, "Si": 30.0, "Te": 5.0}, "method": "One cell of this glass, which learned potentials quenched from the melt and DFT then relaxed. One cell's values scatter about the glass's. The melts were cooled under a load, which was chosen to bring six trial glasses near their measured densities. So fast a quench leaves more disorder than a real glass has, and the composition may really crystallise or unmix. VASP then calculated the cells in r²SCAN+rVV10 at one k-point, without spin. A cell counts as relaxed if no force is over 0.15 eV/Å. A learned potential proposes how the ions follow a strain or a field, and directions in which it slides are pinned. That can leave one cell's modulus a fifth too high. The moduli are Voigt's averages, an upper bound. Neighbours are counted within 0.4 Å of the sum of their covalent radii but not across four-membered rings, and their means are over the atoms. The mean bond length averages each kind of bond's median. The formation energy is from the elements' crystals and molecules, whose runs had their own cutoff and k-meshes, with no correction. The electrons' responses are plain r²SCAN's. The spectrum is of independent electrons on a finer mesh, with the empty bands raised by HSE06's shift. Tauc's line is fitted where α is 100,000 to 400,000 per cm. The index is at 1550 nm, from that spectrum alone. The index leaves out the defects' absorption, below the Tauc gap or under 0.25 eV in r²SCAN. A nearly gapless cell's index can be a fifth from the others'.", "check_against_measurements": {"summary": "Against measurements on chalcogenide films and glasses, this method's mean error, and its root-mean-square error in a change, were: density 3% low and 4% (32 cases, and 1 with no value); Young's modulus 14% low and 20% (32 cases); index 7% high and 11% (18 cases); dielectric constant κ 4% high and 24% (8 cases, and 2 with no value); Tauc gap 22% low and 29% (27 cases). Over amorphous materials of all sorts, they were 1% high and 2% for 50 bond lengths, and 1% high and 13% for 53 coordination numbers. Between like materials the Tauc gap did no better than predicting no change. There were too few cases to judge dielectric constant κ. No formation energy or thermal conductivity was compared.", "properties": {"density": {"bar": "met", "least_change_taken_as_resolved": "10%"}, "Young's modulus": {"bar": "missed, with an error in a change of 20%, against a bar of 13% and 44% for predicting no change", "least_change_taken_as_resolved": "22%"}, "refractive index": {"bar": "missed, with an error in a change of 11%, against a bar of 3.5% and 22% for predicting no change", "least_change_taken_as_resolved": "13%"}, "mean bond length": {"bar": "missed, with an error in a change of 2.7% among films, against a bar of 2% and 22% for predicting no change", "least_change_taken_as_resolved": "4%"}, "mean coordination number": {"bar": "missed, with an error in a change of 13% (15% among films), against a bar of 10% and 69% for predicting no change", "least_change_taken_as_resolved": "17%"}}, "failed": {"Tauc gap, between like materials": "an error in a change of 29%, against a bar of 9% and 24% for predicting no change"}}, "atoms_in_the_cell": {"Ge": 28, "Se": 37, "Si": 30, "Te": 5}, "density_g_per_cm3": 4.103, "youngs_modulus_gpa": 44.621, "mean_coordination": 3.12, "mean_bond_length_angstrom": 2.401, "formation_energy_ev_per_atom": -0.113, "refractive_index": 3.252, "tauc_gap_ev": 1.001, "bulk_modulus_gpa": 28.902, "shear_modulus_gpa": 17.953, "hse06_gap_between_levels_at_gamma_ev": 0.6, "failures": ["It gave no response to a field. Its ε∞ was very uneven or far too large, as a level in the gap can make it, and is left out."], "structure_from_the_learned_potential": {"cubic_cell_side_angstrom": 13.796, "positions_angstrom": {"Ge": [[4.046, 9.777, 7.778], [7.126, 13.532, 1.643], [12.245, 10.063, 5.594], [6.412, 12.869, 13.06], [3.902, 3.992, 12.484], [2.077, 9.458, 6.244], [12.81, 4.195, 4.81], [13.623, 0.094, 2.132], [2.835, 2.812, 0.585], [13.18, 6.084, 6.35], [12.764, 1.709, 5.18], [13.041, 10.926, 1.245], [4.267, 0.096, 12.335], [4.414, 13.031, 4.684], [6.211, 5.041, 12.734], [12.761, 0.549, 7.382], [2.522, 10.354, 9.683], [4.812, 0.419, 2.509], [11.508, 12.577, 2.233], [10.541, 1.094, 4.251], [1.506, 7.054, 5.488], [3.064, 0.333, 0.657], [3.342, 5.55, 6.143], [0.556, 3.675, 0.84], [0.792, 4.405, 3.151], [0.253, 9.002, 2.541], [11.034, 0.862, 10.292], [2.703, 13.635, 9.014]], "Se": [[2.86, 10.761, 0.924], [1.656, 10.76, 4.248], [7.257, 7.686, 7.253], [5.569, 5.889, 1.224], [9.268, 2.727, 10.046], [3.974, 5.806, 8.431], [12.069, 8.43, 3.796], [0.025, 1.25, 12.202], [6.87, 2.58, 13.163], [2.218, 8.855, 11.514], [13.552, 7.239, 0.07], [10.558, 9.027, 7.06], [2.273, 2.073, 9.631], [1.902, 6.55, 3.161], [5.346, 0.766, 6.274], [5.698, 7.962, 10.407], [12.703, 11.621, 11.257], [2.122, 5.364, 11.509], [0.327, 5.437, 8.432], [10.679, 2.048, 0.405], [12.214, 4.586, 11.6], [10.354, 5.619, 8.598], [12.665, 2.228, 8.981], [8.826, 9.849, 10.336], [5.084, 9.07, 4.372], [9.304, 2.015, 6.088], [6.487, 4.067, 6.484], [9.792, 10.812, 13.747], [12.629, 8.12, 10.276], [2.451, 3.324, 6.27], [11.032, 4.852, 3.367], [9.938, 7.152, 12.799], [7.782, 3.357, 2.949], [7.27, 11.324, 2.655], [5.886, 1.782, 9.52], [8.189, 13.339, 11.517], [8.486, 7.454, 3.77]], "Si": [[5.013, 13.598, 8.315], [11.923, 10.396, 13.039], [1.057, 12.973, 7.367], [2.671, 12.431, 11.135], [5.719, 4.378, 2.87], [1.166, 12.411, 0.689], [5.733, 10.661, 12.395], [10.903, 6.822, 6.698], [12.315, 5.923, 9.728], [8.828, 9.127, 12.539], [6.045, 11.197, 4.572], [5.453, 5.443, 4.962], [0.613, 12.82, 12.243], [4.131, 2.706, 2.61], [12.985, 1.732, 0.515], [0.939, 0.884, 4.069], [9.629, 5.79, 4.928], [8.3, 3.832, 5.14], [6.556, 10.107, 10.256], [5.193, 7.704, 8.237], [2.017, 12.886, 5.184], [4.072, 2.085, 11.017], [7.69, 1.715, 11.218], [3.37, 10.557, 12.503], [11.981, 8.123, 12.449], [0.287, 5.216, 12.83], [5.868, 11.333, 8.28], [6.613, 7.49, 5.078], [2.311, 2.808, 4.038], [9.785, 0.522, 1.918]], "Te": [[0.342, 10.557, 8.052], [10.772, 12.9, 8.074], [6.673, 8.758, 13.73], [7.649, 11.419, 6.499], [10.572, 12.204, 4.622]]}}, "structure_relaxed_by_dft": {"cubic_cell_side_angstrom": 13.76, "positions_angstrom": {"Ge": [[3.961, 9.699, 7.84], [7.162, 13.511, 1.651], [12.201, 10.163, 5.603], [6.4, 12.917, 13.051], [3.943, 4.09, 12.428], [2.066, 9.422, 6.226], [12.781, 4.166, 4.766], [13.605, 0.034, 2.071], [2.89, 2.809, 0.557], [13.174, 6.009, 6.348], [12.741, 1.671, 5.047], [12.927, 10.713, 1.198], [4.203, 0.158, 12.399], [4.42, 12.993, 4.633], [6.259, 5.092, 12.787], [12.725, 0.583, 7.294], [2.363, 10.338, 9.711], [4.838, 0.403, 2.456], [11.496, 12.467, 2.173], [10.511, 1.023, 4.175], [1.551, 7.002, 5.563], [2.967, 0.303, 0.763], [3.374, 5.461, 6.19], [0.598, 3.669, 0.827], [0.824, 4.406, 3.138], [0.278, 8.885, 2.482], [11.002, 0.882, 10.258], [2.697, 13.705, 8.971]], "Se": [[2.974, 10.862, 0.957], [1.625, 10.722, 4.232], [7.219, 7.718, 7.266], [5.448, 5.901, 1.294], [9.228, 2.822, 10.11], [4.041, 5.687, 8.483], [12.173, 8.372, 3.968], [0.105, 1.247, 12.183], [6.727, 2.552, 13.137], [2.118, 8.977, 11.695], [13.29, 7.1, 0.189], [10.599, 9.036, 7.108], [2.277, 2.182, 9.633], [2.032, 6.504, 3.239], [5.316, 0.787, 6.232], [5.568, 7.981, 10.431], [12.554, 11.629, 11.208], [2.131, 5.472, 11.527], [0.384, 5.352, 8.428], [10.645, 2.034, 0.335], [12.193, 4.506, 11.574], [10.352, 5.647, 8.586], [12.666, 2.215, 8.947], [8.737, 9.775, 10.203], [5.03, 9.04, 4.35], [9.368, 2.036, 6.045], [6.601, 4.094, 6.509], [9.656, 10.697, 13.657], [12.786, 8.009, 10.305], [2.44, 3.245, 6.24], [11.063, 4.967, 3.293], [9.842, 7.046, 12.562], [7.83, 3.446, 2.905], [7.245, 11.252, 2.608], [5.883, 1.773, 9.475], [8.209, 13.338, 11.513], [8.473, 7.495, 3.802]], "Si": [[4.981, 13.579, 8.264], [11.795, 10.327, 12.957], [1.069, 12.968, 7.319], [2.59, 12.421, 11.027], [5.73, 4.374, 2.919], [1.001, 12.192, 0.673], [5.756, 10.697, 12.393], [10.943, 6.836, 6.694], [12.336, 5.852, 9.709], [8.744, 9.036, 12.398], [6.016, 11.151, 4.529], [5.48, 5.416, 5.005], [0.563, 12.749, 12.202], [4.19, 2.688, 2.605], [12.951, 1.725, 0.507], [0.991, 0.864, 3.971], [9.672, 5.829, 4.914], [8.375, 3.864, 5.108], [6.476, 10.109, 10.231], [5.162, 7.641, 8.252], [2.053, 12.847, 5.141], [4.088, 2.141, 10.991], [7.662, 1.735, 11.205], [3.422, 10.629, 12.507], [11.888, 8.056, 12.39], [0.275, 5.213, 12.801], [5.766, 11.298, 8.245], [6.579, 7.49, 5.085], [2.342, 2.793, 3.981], [9.811, 0.44, 1.823]], "Te": [[0.248, 10.564, 7.958], [10.728, 12.906, 8.01], [6.583, 8.674, 13.627], [7.588, 11.386, 6.488], [10.438, 12.084, 4.54]]}}, "run_times": ["melt and quench on a learned NEP in LAMMPS, and an anneal on PET-MAD-S 1.6, 6 runs (100 atoms): 1,369 to 1,398 s each on 4 vCPUs (AMD EPYC).", "r²SCAN+rVV10 relaxation in VASP, 6 runs (100 atoms): 238 to 586 s each on 16 vCPUs (AMD EPYC, Intel Xeon).", "r²SCAN response to a field in VASP, 4 runs (100 atoms): 908 to 4,188 s each on 16 vCPUs (AMD EPYC, Intel Xeon).", "r²SCAN+rVV10 force constants in VASP, 4 runs (100 atoms): 359 to 455 s each on 16 vCPUs (AMD EPYC, Intel Xeon).", "r²SCAN+rVV10 elastic constants in VASP, 6 runs (100 atoms): 606 to 1,511 s each on 16 vCPUs (AMD EPYC, Intel Xeon).", "HSE06 levels in VASP, 4 runs (100 atoms): 94 to 314 s each on 16 vCPUs (AMD EPYC, Intel Xeon).", "r²SCAN optical spectrum in VASP, 4 runs (100 atoms): 485 to 701 s each on 16 vCPUs (AMD EPYC)."]}